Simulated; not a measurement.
{"formula": "Sc2CuAg3", "space_group": "P4mm", "property": "optical response and colour of a metal", "method": {"name": "r²SCAN", "program": "dft", "known_error": "In our tests on 21 metals, its reflectance near 633 nm missed the measured one by 4 percentage points in the median, but by 19 to 28 in copper, TiN and AuAl₂, and in an earlier test by 38 in VN."}, "notes": ["The spectrum is that of independent particles, without local fields or spin–orbit coupling. The free electrons' damping isn't calculated, but taken as 0.1 eV. The transitions between bands are smeared by 0.1 eV, and their lifetimes, which would smooth peaks and dips, are left out.", "A reflectance is a flat surface's at normal incidence, and the colour is that of its mirror reflection in daylight. They and ε are means over polarisations. The film is free-standing and has that mean ε, and the sunlight is AM1.5G. The sphere is far smaller than the wavelength, and a value for a range is a mean over photon energy. The dip is the lowest clear local minimum from 390 to 750 nm, and its place is only rough.", "r²SCAN puts the filled d bands of Ag too high, so any transitions from them begin too low, in a true metal by some tenths of an eV.", "The lowest plasmon is taken as the first energy at which ε₁ rises through zero with an ε₂ under 2, or under 5 if that zero is sharp. The strongest peak of energy loss can lie far higher. Over 8 eV ε₁ often grazes zero, so the plasmon can be many eV wide, and another zero could have counted. Its energy hasn't been tested against measurement."], "structure": {"cell": {"a": 3.468, "c": 8.804}, "sites": [["Sc", "1a", 0, 0, 0], ["Sc", "1b", 0.5, 0.5, 0.4837], ["Cu", "1a", 0, 0, 0.3285], ["Ag", "1a", 0, 0, 0.6549], ["Ag", "1b", 0.5, 0.5, 0.17], ["Ag", "1b", 0.5, 0.5, 0.827]], "relaxed_in": "r²SCAN", "starting_structure": "a calculated one from the Open Quantum Materials Database"}, "values": {"unscreened_plasma_energy_of_free_electrons_eV": 4.16, "least_unscreened_plasma_energy_over_polarisations_eV": 3.56, "polarisation_of_plasmon_and_onset": "across c", "lowest_plasmon_eV": 10.69, "interband_onset_eV": null, "reflectance_percent": {"450 nm": 42, "550 nm": 55, "633 nm": 47, "650 nm": 47}, "permittivity_at_633_nm": {"ε1": 4.6, "ε2": 18}, "dip_in_reflectance": {"wavelength_nm": 720, "reflectance_percent": 46}, "interband_ε2": {"0.5 eV": 18, "0.75 eV": 11, "1 eV": 15, "1.25 eV": 21, "1.5 eV": 16, "2 eV": 18, "3 eV": 9.1, "5 eV": 7.1}, "colour_CIELAB": {"L*": 78, "a*": -11, "b*": 10, "C*": 15}, "sunlight_absorbed_by_an_opaque_piece_percent": 49, "daylight_through_a_10_nm_film_percent": 25, "width_of_hyperbolic_range_eV": 0.0, "absorption_of_a_small_sphere_in_water_um2_per_um3": {"400 to 700 nm": 19, "700 to 1350 nm": 7.1}, "mean_interband_ε2_from_800_to_2500_nm": 16}, "ground_state": {"method": "r²SCAN", "program": "dft", "energy_above_hull_meV_per_atom": 20, "magnetic_order": "none"}, "notes_on_the_results": {"notes": ["The free electrons' plasma energy is 4.16 eV (4.4 across c and 3.6 along c). The plasmon is given for light polarised across c, where the crystal conducts best. That polarisation's ε₁ first rises through zero at 0.99 eV, but with an ε₂ of 17 that is too damped to count as a plasmon. The lowest zero that is sharp, or has little loss, is the plasmon at 10.69 eV. By axis, the lowest plasmons are: none under 8 eV (a zero at 0.99 eV is too damped) across c and 6.04 eV (a zero at 0.86 eV is too damped) along c.", "Up to 8 eV, the mean ε₂ of the transitions between bands has local peaks of 21 at 1.3 eV, 20 at 2.2 eV and 14 at 4.1 eV. For light polarised across c, the ε₂ of the transitions between bands is already over 1 at 0.3 eV, the lowest energy that is looked at, so no onset is given. A clear window, in which it stays under 1 just above the plasmon, is looked for only where the plasmon lies under 5 eV.", "At 633 nm, by axis, ε is 5.2 + 14i across c and 3.2 + 25i along c. Depending on the polarisation, it reflects 43% across c and 55% along c, a contrast of 12 points.", "Between 0.5 and 5 eV, a small sphere of it in water absorbs with its most prominent peak at 2.76 eV, where its cross-section for each volume is 32 μm² per μm³ and ε is −2.6 + 6.3i for the polarisation that absorbs most. By 5 eV that cross-section has risen further, to 74. The sphere's plasmon needs ε₁ near −3.5 and a small ε₂.", "From 6.04 eV to 6.68 eV, ε₁ is negative for one polarisation and positive for another, and that is the widest of several such stretches. But to count as hyperbolic it has to be larger in size than ε₂ in both, and no such range is 0.05 eV wide. Within that stretch it comes nearest at 6.24 eV, where ε is −2.5 + 6.4i across c and 1.2 + 5.1i along c."]}, "run_times": {"this_property": ["r²SCAN single point with independent-particle optics (6 atoms, 588 k-points, 147-point k-mesh for the optics, 92 bands, k·p interpolation between the k-points): 47 s on 4 vCPUs (AMD EPYC)."]}}